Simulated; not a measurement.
{"formula": "IrGe2", "space_group": "C2/m", "property": "surface energy and work function", "of": {"face": "(0 1 0)", "termination": "half a plane of IrGe2, with IrGe2 at 1.79 Å beneath it as cut"}, "method": {"name": "r²SCAN on a slab", "program": "dft", "known_error": "In our r²SCAN tests, work functions were 0.2 eV too low on average and up to 0.7 (37 faces of 16 crystals), and five elements' mean surface energies within 21% of measurement; compounds' are untested."}, "notes": ["The surface stress is rough: in our test on one face of a metal, it went from 0.8 to 1.9 N/m with the mesh and the thickness.", "The cut leaves half of one plane on each side, and a face that ends in a whole plane can have very different values.", "The cut breaks 21.7 Ir–Ge (2.49 to 2.77 Å), 7.2 Ge–Ge (2.41 to 2.83 Å) and 1.8 Ir–Ir (2.84 Å) bonds per nm², for the two new faces together.", "The slab is bare and stoichiometric. A learned potential (PET-OMat) chose its cut and starting positions, from which r²SCAN relaxed it, with its middle held. A reconstruction may have been missed, and no other thickness was tried.", "The values leave out spin–orbit coupling."], "values": {"surface_energy_J_per_m2": 1.34, "work_function_eV": 4.65, "tensile_surface_stress_averaged_over_directions_N_per_m": 0.6, "outer_atoms_move_out_from_slab_middle_A": {"Ge": {"least": -0.38, "greatest": -0.08}, "Ir": -0.58}}, "structure": {"cell": {"a": 8.584, "b": 3.571, "c": 7.456, "beta": 120.45}, "sites": [["Ir", "4i", 0.1552, 0, 0.2022], ["Ge", "4i", 0.1569, 0, 0.5479], ["Ge", "4i", 0.4062, 0, 0.1104]], "relaxed_in": "r²SCAN", "starting_structure": "a calculated one from the Alexandria database", "slab": {"atoms": 36, "thickness_A": 10.7, "surface_cell": {"a": 7.46, "b": 8.03, "gamma": 67.2}}}, "ground_state": {"method": "r²SCAN", "program": "dft", "energy_above_hull_meV_per_atom": 39, "magnetic_order": "none"}, "notes_on_the_results": {"notes": ["Another cut of this face gives 1.47 J/m²."]}, "run_times": {"this_property": ["The learned potential PET-OMat, first guess at the structure, which DFT may not use (6 atoms): 7 s on 4 vCPUs (AMD EPYC).", "The learned potential PET-OMat, screening and relaxations of candidate slabs, 3 runs (at most 112 atoms): from 63 s (1 face) to 2.5 min (13 faces) on 16 vCPUs, summing to 4.9 min.", "r²SCAN relaxation in a fixed cell, 4 runs (cell with vacuum): from 15 s (12 atoms, 121 k-points, 5 steps) to 51 s (36 atoms, 25 k-points, 7 steps) on 16 vCPUs (AMD EPYC), summing to 2.6 min.", "r²SCAN single point, 7 runs: from 16 s (12 atoms, 256 k-points, cell with vacuum) to 59 s (36 atoms, 56 k-points, cell with vacuum) on 16 vCPUs (AMD EPYC), summing to 4.4 min.", "Together these used 3.2 vCPU-hours.", "These runs were for 4 cuts of its faces together."]}}